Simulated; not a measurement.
{"step": "CH2CC(O)CCHCHC* → CHCC(O)CCHCHC* + H*", "face": "Ir(111)", "about": "Part of a network of reactions for the thermal atomic layer deposition of Ir on itself. The slab was cut from the crystal at rev-vdW-DF2's lattice (a = 3.859 Å), and is 11.1 Å thick, with its lowest 67% of atoms held. In rev-vdW-DF2's tests of this slab with Cl, CO and an adatom, a finer k-mesh than the energies' moved an energy of adsorption by up to 0.02 eV (1.0%), a wider cell (where the site was the same) by 0.05 eV (2.3%), and more held layers by 0.06 eV (2.9%), where the percentages are of those energies' mean size.", "method": "Plane-wave PAW DFT in our DFT code. rev-vdW-DF2 made the structures and vibrations, from starts that learned potentials proposed, and r²SCAN+rVV10, optB88-vdW and RPBE are single points on those structures. optB88-vdW is close kin to rev-vdW-DF2, so their agreement shows little, and RPBE has no dispersion, so it binds large fragments too weakly. A star marks what is adsorbed. Each fragment is alone in its cell on a clean face, where a film that grows is crowded and rough. Energies are electronic, with no zero-point energy unless they say so. The slab is Ir96, with its lowest 64 atoms held, in a cell of 1.03 nm² by 27.5 Å, with a dipole correction. Its k-mesh is 2×2 shifted for structures and 3×3 shifted for energies, which are extrapolated from a Gaussian smearing of 0.2 eV. Each energy had a search for lower electronic states. rev-vdW-DF2's also tested for a magnet, and the other methods have spin only where it found one. Wavenumbers are with the slab held still, so by the reduced mass the stretch of a bond to one of its atoms is too low, by up to about half where that atom is much the lighter. Reactants and products are each at their lowest found, and apart, from runs that aren't among those timed here. Atoms count as bonded within 1.22 times the sum of their covalent radii plus 0.1 Å, and hollows of different stacking aren't told apart.", "search": "The learned potential PET-MAD began 18 scans and 40 guesses with the bonds half made, and refined the lowest, which it also tried at 24 other places. Another learned potential climbed from 32 copies of the lowest tops. DFT tried 3 of the lowest paths, and a lower one may exist. Moves between sites and conformers are taken to be faster than the step. One calculator jumped between all these structures, which is the likely cause of any warning on its trajectory's energy.", "known_errors": ["Against 15 barriers of small molecules on Ru, Rh, Ir and NiAl, derived from measurements (three are those of functionals that match molecular beams, one of them RPBE), the mean absolute error was 0.41 eV (46% of the mean size) in rev-vdW-DF2, 0.50 (55%) in r²SCAN+rVV10, 0.35 (39%) in optB88-vdW and 0.16 (18%) in RPBE. On average rev-vdW-DF2 put the 7 from the gas 0.56 eV (77%) too low, the 5 splittings on the surface 0.29 eV (31%) too low and the 3 recombinations 0.28 eV (22%) too high. In rev-vdW-DF2, 29 differences between them of over 0.2 eV (0.87 on average) were 58% off, and 86% had the right sign. So rev-vdW-DF2 missed our pass mark (0.2 eV and 25%, with differences under 50% off and 85% right in sign). RPBE met it. Trends between faces are barely tested. No measured case had a halogen, a precursor or a large ligand, or was on Mo or a silicide.", "A random 162 steps were searched again on PET-MAD alone, about three times as hard and from another seed. In rev-vdW-DF2 its top was over 0.1 eV lower (about 14% of a typical barrier) in 24, and that much higher in 11. Only 10 of the lower ones were converged saddles that lead to the products, and those were at most 0.5 eV lower.", "As a test of the program alone, VASP made r²SCAN+rVV10 single points on the same structures for 1099 steps of smaller fragments without spin. Its barriers differed from our DFT code's by a mean 0.004 eV (0.6% of their mean size), and by at most 0.03."], "outcome": "The top is a saddle that was converged on DFT's forces, with a negative curvature along its mode. DFT relaxations from its two sides gave the structures before and after it. Those could stop at 0.05 eV/Å, so either may be a shelf and no true minimum.", "top_above_the_reactants_eV": {"rev-vdW-DF2": 0.45, "r²SCAN+rVV10": 0.36, "optB88-vdW": 0.55, "RPBE": 0.52, "range": "0.19 eV, 40% of their mean size (0.19 eV without RPBE)"}, "reaction_energy_eV": {"rev-vdW-DF2": -0.17, "r²SCAN+rVV10": -0.28, "optB88-vdW": -0.11, "RPBE": -0.11, "range": "0.17 eV, 101% of their mean size (0.17 eV without RPBE)", "signs": "agree"}, "rates": {"about": "By transition-state theory, at kT/h over the highest in free energy of the top and the two sides, with no tunnelling, diffusion or count of equivalent paths. Where two fragments meet, a constant is per site, and is to be multiplied by both coverages. The adsorbate's atoms vibrate harmonically on a rigid slab, with imaginary modes and those under 50 cm⁻¹ raised to that, which understates the entropy of what is loosely bound.", "°C": [200, 300, 400], "forward": {"rev-vdW-DF2_zero_point_change_to_the_top_eV": -0.11, "rev-vdW-DF2_prefactor_over_the_top_at_300_°C_per_s": "6.5e+12", "log10_rate_constant_per_s": {"rev-vdW-DF2": [9.1, 9.8, 10.3], "r²SCAN+rVV10": [10.1, 10.6, 11.0], "optB88-vdW": [8.1, 8.9, 9.5], "RPBE": [8.4, 9.2, 9.8], "range": [2.0, 1.7, 1.5], "range_without_RPBE": [2.0, 1.7, 1.5]}}, "backward": {"rev-vdW-DF2_zero_point_change_to_the_top_eV": -0.01, "rev-vdW-DF2_prefactor_over_the_top_at_300_°C_per_s": "4.9e+12", "log10_rate_constant_per_s": {"rev-vdW-DF2": [6.1, 7.2, 8.1], "r²SCAN+rVV10": [5.9, 7.1, 7.9], "optB88-vdW": [5.7, 6.9, 7.8], "RPBE": [6.0, 7.2, 8.0], "range": [0.4, 0.3, 0.3], "range_without_RPBE": [0.4, 0.3, 0.3]}}}, "in_rev-vdW-DF2": {"apart": {"CH2CC(O)CCHCHC*": "C to 3 Ir; C to 1 Ir (×3); C to 2 Ir", "CHCC(O)CCHCHC*": "C to 3 Ir; C to 1 Ir (×2); C to 2 Ir (×2)", "H*": "H to 1 Ir"}, "along_the_path": {"before": {"eV_against_the_top_on_the_structures_mesh": -0.04, "parting_C10–H11_Å": 1.19, "bonded": "C to 3 Ir; C to 1 Ir (×2); C to 2 Ir (×2); H to 1 Ir"}, "top": {"eV_against_the_top_on_the_structures_mesh": 0.0, "parting_C10–H11_Å": 1.4, "bonded": "C to 3 Ir; C to 1 Ir (×2); C to 2 Ir (×2); H to 1 Ir"}, "after": {"eV_against_the_top_on_the_structures_mesh": -0.46, "parting_C10–H11_Å": 2.68, "bonded": "C to 3 Ir; C to 1 Ir (×2); C to 2 Ir (×2); H to 2 Ir"}}, "at_the_top": {"bonds_to_the_slab_Å": {"C1–Ir(s)": [1.99, 2.02, 2.09], "C2–Ir(s)": [2.32], "C6–Ir(s)": [2.01], "C9–Ir(s)": [2.05, 2.17], "C10–Ir(s)": [2.14, 2.2], "H11–Ir(s)": [1.68]}, "own_bonds_Å": {"C1–C2": 1.43, "C2–C4": 1.45, "C4–C6": 1.37, "C6–C7": 1.49, "C7–O8": 1.22, "C7–C9": 1.5, "C9–C10": 1.42, "C10–H11": 1.4}, "bader_charge_e": -0.78, "bader_charges_e": {"C1": -0.38, "C2": -0.05, "C4": 0.01, "C6": -0.16, "C7": 0.99, "O8": -1.06, "C9": -0.21, "C10": -0.2}, "work_function_eV": {"clean": 5.75, "with_it": 5.53}, "d_band_centre_of_the_bonded_atoms_when_clean_eV": -2.13, "largest_move_of_a_slab_atom_Å": 0.15, "wavenumbers_cm-1": "565i 65 153 192 263 293 313 334 341 387 399 471 501 529 586 637 664 687 764 818 883 904 967 987 1074 1135 1177 1240 1304 1317 1471 1638 1880 3032 3043 3045", "structure_Å": "C1 0.00 0.00 1.26; C2 -0.83 -0.61 2.26; H3 -1.44 0.08 2.86; C4 -0.61 -1.93 2.80; H5 -0.85 -2.09 3.86; C6 -0.20 -3.01 2.07; C7 -0.07 -4.35 2.70; O8 -0.06 -4.57 3.90; C9 0.02 -5.47 1.70; C10 -0.68 -6.70 1.79; H11 0.12 -7.85 1.79; H12 -1.36 -6.95 2.60; Ir(s) -1.53 -0.75 0.06; Ir(s) -0.09 1.65 0.10; Ir(s) 1.36 -0.78 0.05; Ir(s) -0.08 -3.07 0.06; Ir(s) -1.49 -5.48 0.14; Ir(s) 1.30 -5.46 0.10; Ir(s) -0.08 -7.91 0.13"}}, "run_times": ["a search for a fragment's poses with the learned potential PET-MAD (108 atoms): 1,099 s on 16 vCPUs (AMD EPYC).", "a search for a step's saddles with the learned potential PET-MAD (108 atoms): 862 s on 16 vCPUs (AMD EPYC).", "rev-vdW-DF2 search for a saddle and its ends in our DFT code, with the learned potential PET-MAD choosing the steps, 2 runs (108 atoms): 915 to 1,258 s each on 16 vCPUs (AMD EPYC).", "rev-vdW-DF2 relaxation of a slab in our DFT code (96 atoms): 58 s on 16 vCPUs (AMD EPYC).", "rev-vdW-DF2 single point on a slab in our DFT code, with a search for lower electronic states, 3 runs (96 to 108 atoms): 30 to 740 s each on 16 vCPUs (AMD EPYC).", "r²SCAN+rVV10 single point on a slab in our DFT code, with a search for lower electronic states, 2 runs (96 to 108 atoms): 206 to 316 s each on 16 vCPUs (AMD EPYC).", "optB88-vdW single point on a slab in our DFT code, with a search for lower electronic states, 2 runs (96 to 108 atoms): 52 to 96 s each on 16 vCPUs (AMD EPYC).", "RPBE single point on a slab in our DFT code, with a search for lower electronic states, 2 runs (96 to 108 atoms): 39 to 88 s each on 16 vCPUs (AMD EPYC).", "searches for saddles and their ends with a learned potential, and not DFT (108 atoms): 20 s on one shared H100.", "rev-vdW-DF2 force constants of an adsorbate by finite differences in our DFT code, 2 runs (108 atoms): 1,050 to 1,221 s each on 16 vCPUs (AMD EPYC)."]}